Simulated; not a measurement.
{"formula": "HfRh2Si2", "space_group": "I4/mmm", "property": "plasma frequency and Fermi velocity", "method": {"name": "r²SCAN", "program": "The DFT code and BoltzTraP2 26.3.1", "known_error": "In our tests on 28 metals, its plasma frequencies missed the measured ones by 13% in the median and were mostly too high, most of all in the magnets Fe and FeSn, at 1.7 and 2.6 times the measured."}, "notes": ["BoltzTraP2 interpolated the bands from 264 irreducible k-points. The sums over the Fermi surface are at 300 K, without spin–orbit coupling. The plasma frequency is Drude's, unscreened. All electrons are taken to have one mean free path λ, which isn't calculated. Correlations that make electrons heavier are left out."], "structure": {"cell": {"a": 3.907, "c": 9.85}, "sites": [["Hf", "2a", 0, 0, 0], ["Rh", "4d", 0, 0.5, 0.25], ["Si", "4e", 0, 0, 0.384]], "relaxed_in": "r²SCAN", "starting_structure": "a calculated one from the Open Quantum Materials Database"}, "values": {"plasma_frequency_eV": 5.31, "rms_fermi_velocity_1e5_m_per_s": 6.95, "resistivity_times_mean_free_path_1e-16_ohm_m2": 12.7, "lowest_plasma_frequency_eV": 4.43, "highest_plasma_frequency_eV": 6.72, "resistivity_times_mean_free_path_along_best_axis_1e-16_ohm_m2": 8.37, "resistivity_times_mean_free_path_along_worst_axis_1e-16_ohm_m2": 17.2}, "ground_state": {"method": "r²SCAN", "program": "dft", "energy_above_hull_meV_per_atom": 40, "magnetic_order": "none"}, "notes_on_the_results": {"notes": ["The plasma frequency is 4.43 eV in the ab plane and 6.72 along c, with a root mean square of 5.31. On their own k-mesh, these sums have 0.33 states per eV and atom at the Fermi level.", "The resistivity times λ is 17.2 × 10⁻¹⁶ Ω m² in the ab plane and 8.37 along c, with a harmonic mean of 12.7."]}, "run_times": {"this_property": ["r²SCAN single point with band energies, 3 runs (5 atoms, 576 k-points): from 8 s (bands at 100 k-points) to 15 s (bands at 320 k-points) on 4 vCPUs (AMD EPYC), summing to 34 s.", "BoltzTraP2, band interpolation and Boltzmann transport, 2 runs (5 atoms, 4 bands): 12 s (264 irreducible k-points) and 13 s (100 irreducible k-points) on 4 vCPUs (AMD EPYC).", "Together these used 3.9 vCPU-minutes."]}}